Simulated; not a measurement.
{"formula": "RbSrInCl6", "space_group": "P-31c", "property": "band gap", "method": {"name": "HSE06, without phonons or spin–orbit coupling, but for the values that name the coupling", "program": "dft"}, "notes": ["HSE06's band edges were sought on its k-mesh, at points where the ground state's bands lie at or near their edges, and where its own levels pointed to a narrower gap. So a place that symmetry doesn't fix is usually taken from those bands, and is only rough.", "Coordinates of k are in the reciprocal axes of the conventional cell."], "structure": {"cell": {"a": 7.173, "c": 13.161}, "sites": [["Rb", "2b", 0, 0, 0], ["Sr", "2c", "1/3", "2/3", 0.25], ["In", "2d", "2/3", "1/3", 0.25], ["Cl", "12i", 0.0374, 0.3901, 0.6375]], "relaxed_in": "r²SCAN+rVV10", "starting_structure": "a calculated one from the Alexandria database"}, "values": {"band_gap_eV": 5.34, "gap_type": "indirect, but nearly direct", "valence_top_at": "near k = (0.5, −0.22, 0.33)", "conduction_bottom_at": "Γ", "least_direct_gap_eV": 5.37, "least_direct_gap_at": "Γ", "band_gap_with_spin_orbit_eV": 5.34}, "ground_state": {"method": "r²SCAN+rVV10", "program": "dft", "energy_above_hull_meV_per_atom": 52, "band_gap_eV": 4.49, "magnetic_order": "none"}, "notes_on_the_results": {"notes": ["Spin–orbit coupling doesn't change the gap in r²SCAN on this structure, and so is taken not to change HSE06's."], "on_the_method": {"known_error": "In our tests on ten ionic halides to which it gave 4 to 6 eV, HSE06 was 1.1 to 2.6 eV narrower than the measured band gap."}}, "run_times": {"this_property": ["HSE06 single point with band energies (18 atoms, 12 k-points, bands at 3 k-points): 80 s on 16 vCPUs (Intel Xeon).", "r²SCAN single point, 2 runs (18 atoms): 23 s (32 k-points) and 24 s (75 k-points) on 4 vCPUs (Intel Xeon).", "r²SCAN single point with band energies, 2 runs (18 atoms, 32 k-points): 13 s (bands at 25 k-points) and 15 s (bands at 24 k-points) on 16 vCPUs (Intel Xeon).", "r²SCAN+SOC single point with band energies (18 atoms, 32 k-points, with a search for the band edges over many further k-points): 20 s on 16 vCPUs (Intel Xeon).", "Together these used 37 vCPU-minutes.", "Of these, the runs added for a study of the band edges with spin–orbit coupling (methods run: r²SCAN, r²SCAN+SOC) used 16 vCPU-minutes.", "A calculation may also rest on runs that weren't added for it."]}}